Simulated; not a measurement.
{"formula": "Na3MgIn3Cl8", "space_group": "R-3m", "property": "refractive index and optical absorption", "method": {"name": "r²SCAN+rVV10 by independent particles, moved to HSE06's gap, without excitons, local fields, phonons or spin–orbit coupling", "program": "dft", "known_error": "In our tests on 54 crystals with direct gaps over 1.2 eV, it missed the refractive index measured below the gap by 3% on average, while Abbe numbers were about a quarter too high, and absorption near the edge was often only half the measured."}, "notes": ["The onsets share the error of HSE06's gap. In our tests on 31 oxides and halides of Zn, Cd, Ga, In, Ge, Sn or Sb, HSE06's gap was nearly always narrower than the measured one, by 0.55 eV on average.", "Coordinates of k are in the reciprocal axes of the conventional cell.", "The remaining notes are on the crystal's structure and ground state.", "The gap of a halide in r²SCAN+rVV10 is typically 25 to 35% too narrow, by our tests."], "values": {"refractive_index_at_long_wavelengths": 1.89, "electronic_permittivity": 3.58, "refractive_index_at_589_nm": 1.97, "refractive_index_at_589_nm_by_polarisation": {"across c": 1.97, "along c": 1.98}, "birefringence_at_long_wavelengths": 0.037, "birefringence_at_589_nm": 0.015, "abbe_number": 14, "onset_of_direct_absorption_at_1_per_μm_eV": 3.58, "onset_above_band_gap_eV": 0.52, "onset_of_direct_absorption_at_10_per_μm_eV": 3.67, "direct_absorption_at_589_nm_per_μm": 0, "efficiency_of_an_ideal_solar_cell_0.5_μm_thick_by_direct_absorption_percent": 0.8}, "structure": {"cell": {"a": 7.91, "c": 22.26}, "sites": [["Na", "9d", 0.5, 0, 0.5], ["Mg", "3b", 0, 0, 0.5], ["In", "9e", 0.5, 0, 0], ["Cl", "6c", 0, 0, 0.2359], ["Cl", "18h", 0.1522, 0.8478, 0.5647]], "relaxed_in": "r²SCAN+rVV10", "starting_structure": "a calculated one from the Alexandria database"}, "ground_state": {"method": "r²SCAN+rVV10", "program": "dft", "energy_above_hull_meV_per_atom": 52, "magnetic_order": "none"}, "notes_on_the_results": {"notes": ["Every transition is moved up by 0.53 eV, which makes the least direct gap 3.48 eV, as in HSE06. The band gap in HSE06 is 3.07 eV, and without phonons nothing is absorbed between the two.", "The transition across r²SCAN+rVV10's least direct gap, at the zone-boundary point k = (0, 0, 1.5), is forbidden or nearly so: its Kane energy 2|p|²/m is under 0.01 eV. The first transition at that point whose mean Kane energy is 1 eV or more lies 0.12 eV higher.", "Some polarisation reaches 1 per μm at 3.58 eV, and at 4.03 eV all of them do, a spread of 0.45 eV. By axis, it is first reached at 3.58 eV across c and 4.03 eV along c.", "Up to 10 eV, the mean ε₂, smoothed by 0.1 eV, has peaks of 2.9 at 4.3 eV, 6.2 at 6.3 eV and 2.9 at 8.2 eV.", "Sunlight (AM1.5G) offers 1.5 mA/cm² above the band gap of 3.07 eV, of which a film 500 nm thick on a mirror, with no reflection at its front, absorbs 0.3 by direct transitions. With only the radiative loss of a perfect absorber with that gap, a film's efficiency would be 0.8%. With so indirect a gap a real film also absorbs with a phonon's help, as silicon does, and could be far more efficient."]}, "run_times": {"this_property": ["HSE06 single point with band energies (15 atoms, 25 k-points, bands at 4 k-points): 54 s on 16 vCPUs (Intel Xeon).", "r²SCAN+rVV10 single point with independent-particle optics (15 atoms, 50 k-points, 139 bands, k·p interpolation between the k-points): 63 s on 4 vCPUs (Intel Xeon).", "r²SCAN+rVV10 single point with independent-particle optics (15 atoms, 50 k-points, 1 k-point for the optics, 32 empty bands): 34 s on 4 vCPUs (Intel Xeon).", "Together these used 21 vCPU-minutes."]}}